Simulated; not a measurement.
{"material": "amorphous SiO₂/largely crystalline HfO₂ with an oxide layer of 75% Nb and 25% La", "family": "dipole layers between amorphous silica and largely crystalline hafnia", "design": {"dopant": "Nb", "codopant": "La", "share": 25}, "added_cations_1e14_per_cm2": {"La": 1.81, "Nb": 5.44}, "method": "Learned potentials made this structure. NEP89 quenched the two films, and PET-MAD relaxed them, and then, with every mass set to 25 u, melted the middle of the stack at 5000 K, held it at 3200 K for 4.5 ps, cooled it to 1400 K in 9 ps and then to 100 K, and relaxed it. r²SCAN at 500 eV (PAW, Γ point, dipole correction) then relaxed it for up to 12 steps, towards 0.12 eV/Å. Atoms tagged 0 stayed where the potentials put them, and those tagged 2 moved as one body. The undoped stacks' and crystalline oxides' values were calculated beforehand in the DFT code, with the same PAW files. A threshold shift is the vacuum step of a blank, which is the same stack with a layer of HfO₂, less this stack's.", "check_against_measurements": "This method missed its check: for six elements, differences between mean shifts were 0.32 V off, where 0.25 was allowed and predicting no change gives 0.44. That supports a large change's direction, and not its size. The other quantities are unchecked. No measured shift was compared for Nb.", "limits": "There is no silicon channel, gate metal or fixed charge, and the layer was put at the interface by hand. The potentials have no explicit long-range electrostatics. PET-MAD's energies favour large dipoles more than r²SCAN's do, so it probably exaggerates differences between layers. The slab's free faces can set its gap. The melt's height is fixed by an assumed volume for each oxide, which the added thickness mostly repeats.", "note": "This is one small glass. Its step scatters from glass to glass by 0.6 to 1.2 V, depending on the layer, so only the mean of many is a prediction. A state's shares are as the DFT code divides it among the atoms, and another division would give other shares.", "zero_of_the_shifts": "The blank only adds HfO₂ to HfO₂, which should shift nothing, yet its vacuum step lies 0.26 ± 0.05 V from that of the stack with no layer, for an unknown cause. So the zero of these shifts is unsure by about that much, and those from the blank were mostly more negative than the measured ones. This layer's mean shift is negative from the blank and positive from the stack with no layer, so the calculation doesn't show which way it moves a threshold.", "threshold_shift_of_all_cells_V": {"mean": -0.256, "standard_error": 0.071, "cells": 127, "mean_from_the_stack_with_no_layer": 0.009}, "r2SCAN": {"vacuum_step_hafnia_less_silica_eV": -1.112, "slab_gap_eV": 3.367, "highest_filled_state_shares": {"Si": 0.01, "O": 0.95, "Hf": 0.01, "La": 0.02, "Nb": 0.01}, "lowest_empty_state_shares": {"Si": 0.01, "O": 0.32, "Hf": 0.01, "La": 0.0, "Nb": 0.65}, "threshold_shift_V": -0.284, "largest_force_left_eV_per_angstrom": 0.059, "dopants": {"La": {"effective_coordination_number": 4.93, "oxygen_bond_angstrom": 2.419, "share_of_its_oxygens_on_Si": 0.33, "share_of_its_oxygens_on_Hf": 0.56}, "Nb": {"effective_coordination_number": 4.45, "oxygen_bond_angstrom": 1.9, "share_of_its_oxygens_on_Si": 0.3, "share_of_its_oxygens_on_Hf": 0.25}}, "Si_O_Si_bridges": 43, "oxygens_on_one_Si": 11, "O_O_bonds": 0}, "structure_from_the_learned_potentials": {"cell_angstrom": [10.5, 10.5, 30.0], "elements": "Si O O Si O O O O O O O O O O Si O O O O Si O Si O Si O O O Si O O Si O Si Si O O O O O Si O O Si Si Si Si Si O O O O O O Si Si O O O Si Si Si Si O O O O O O Si Si O O O O Hf O O Hf Hf O O Hf O O O O O Hf Hf O O Hf Hf O O Hf O O O O O Hf O O O Hf Hf Hf O O Hf O O O Hf O O O O O O O O Hf O Hf Hf Hf Hf O O O O O O O O Hf Hf Hf Hf O O O O O La O O O O La Nb O O Nb Nb O O Nb O Nb O O O O O O Nb O", "tags": "10011111001101001000000010101101100110010001010000011001001111001111100122122122222111111222112121112121222112121222112211221121211122121222111111111111111111111111111111", "positions_angstrom": [[5.683, 4.978, 9.983], [6.033, 1.217, 6.424], [3.886, 8.082, 8.74], [3.293, 4.441, 11.732], [3.389, 1.163, 18.511], [0.582, 6.14, 12.368], [10.166, 0.636, 9.639], [6.882, 3.917, 10.56], [4.447, 2.524, 8.151], [1.002, 2.716, 5.387], [3.957, 3.415, 12.774], [8.763, 1.766, 11.489], [8.086, 0.843, 8.11], [1.412, 7.91, 9.906], [3.244, 1.565, 8.68], [6.092, 9.52, 7.956], [1.73, 4.102, 11.442], [9.304, 9.105, 8.159], [6.905, 5.936, 6.153], [1.547, 9.244, 5.991], [5.449, 5.414, 8.403], [9.769, 4.477, 8.62], [0.288, 3.91, 7.52], [2.596, 6.413, 6.114], [9.016, 4.708, 18.931], [10.462, 9.365, 5.712], [7.909, 9.907, 10.313], [6.982, 0.121, 7.126], [2.018, 6.543, 14.664], [3.303, 5.991, 12.346], [2.14, 1.703, 6.002], [9.394, 4.222, 11.755], [1.95, 6.709, 13.086], [4.805, 9.402, 8.927], [7.857, 9.764, 6.058], [9.005, 3.254, 9.332], [2.252, 10.102, 10.747], [8.753, 5.523, 7.93], [1.642, 5.239, 5.516], [2.372, 1.064, 11.408], [5.622, 3.816, 6.252], [9.032, 7.354, 6.095], [8.516, 5.862, 6.366], [10.093, 0.786, 11.259], [4.952, 2.414, 6.6], [2.022, 1.257, 17.386], [9.152, 8.893, 6.524], [4.192, 6.049, 6.095], [2.104, 0.169, 5.45], [2.278, 7.878, 5.409], [9.487, 4.816, 5.505], [4.227, 4.414, 10.414], [10.357, 9.669, 11.658], [5.515, 5.344, 6.767], [2.284, 7.912, 8.491], [5.288, 9.433, 10.457], [2.138, 6.531, 7.669], [2.01, 1.713, 7.638], [8.886, 10.348, 9.077], [1.277, 8.906, 11.213], [0.316, 4.926, 11.34], [8.413, 3.278, 10.842], [3.814, 0.082, 8.518], [1.738, 9.137, 7.595], [0.096, 5.286, 9.773], [0.885, 1.544, 11.875], [5.856, 6.365, 10.832], [2.9, 1.986, 10.186], [6.604, 9.934, 11.26], [0.465, 4.179, 5.93], [3.65, 2.209, 5.653], [6.224, 0.903, 11.842], [7.279, 10.122, 24.546], [2.031, 3.111, 24.564], [7.524, 8.369, 20.542], [2.031, 10.116, 24.552], [4.475, 6.608, 24.613], [2.141, 8.358, 20.442], [5.904, 3.111, 23.072], [9.719, 3.115, 24.61], [7.279, 3.118, 24.54], [0.659, 10.116, 23.08], [9.72, 6.618, 24.604], [6.696, 6.152, 13.509], [5.248, 9.947, 17.23], [8.662, 10.037, 20.481], [0.956, 3.119, 21.033], [4.956, 3.251, 19.176], [7.601, 4.933, 20.425], [2.031, 6.618, 24.562], [4.475, 3.106, 24.607], [0.661, 3.118, 23.089], [2.333, 4.869, 20.5], [6.189, 3.143, 20.872], [10.044, 4.866, 22.794], [4.882, 9.982, 19.282], [2.067, 8.364, 22.6], [0.91, 10.2, 20.898], [6.159, 10.148, 20.942], [1.027, 4.626, 18.976], [7.316, 8.366, 22.595], [10.39, 6.375, 18.875], [10.042, 8.367, 22.788], [0.94, 6.512, 20.854], [2.07, 4.868, 22.607], [8.574, 8.366, 24.177], [3.323, 1.359, 24.185], [7.509, 1.378, 20.424], [7.053, 8.012, 15.622], [7.317, 4.874, 22.591], [2.343, 1.336, 20.551], [4.474, 10.108, 24.61], [8.703, 6.801, 20.244], [9.72, 10.116, 24.603], [8.57, 1.366, 24.174], [7.314, 1.367, 22.588], [4.65, 3.102, 17.047], [6.183, 6.581, 20.958], [10.043, 1.369, 22.79], [4.788, 1.359, 22.788], [3.44, 6.644, 20.704], [6.153, 4.921, 18.988], [4.793, 4.862, 22.797], [3.323, 8.358, 24.186], [1.408, 6.615, 17.422], [4.838, 6.663, 19.23], [8.571, 4.866, 24.177], [10.203, 10.31, 19.042], [5.905, 10.112, 23.077], [8.67, 3.123, 20.882], [1.002, 1.541, 19.041], [0.527, 8.394, 19.143], [2.067, 1.371, 22.6], [4.791, 8.36, 22.795], [9.17, 6.8, 17.308], [7.281, 6.617, 24.556], [1.06, 10.403, 17.347], [0.662, 6.617, 23.085], [5.91, 6.612, 23.082], [3.326, 4.859, 24.19], [10.11, 3.116, 19.468], [3.061, 0.796, 16.106], [3.499, 8.403, 18.884], [6.133, 8.321, 19.097], [3.432, 10.13, 20.721], [7.073, 5.231, 16.053], [1.957, 8.441, 16.266], [8.766, 9.533, 17.792], [10.259, 8.631, 15.418], [3.485, 3.053, 20.564], [5.12, 0.878, 14.605], [2.55, 4.76, 16.605], [4.924, 1.079, 16.559], [1.931, 8.254, 12.554], [4.676, 7.607, 14.163], [5.689, 7.199, 12.563], [5.696, 6.666, 15.554], [8.945, 1.525, 18.938], [3.435, 0.936, 12.583], [6.145, 3.705, 15.615], [6.723, 8.802, 12.417], [5.085, 1.837, 13.055], [4.675, 4.922, 15.207], [1.577, 2.732, 16.889], [5.93, 1.378, 19.002], [6.683, 2.01, 16.283], [6.341, 3.131, 13.823], [3.644, 4.921, 18.841], [8.778, 8.318, 16.416], [4.697, 6.84, 17.076]]}, "structure_after_r2SCAN": {"cell_angstrom": [10.5, 10.5, 30.0], "elements": "Si O O Si O O O O O O O O O O Si O O O O Si O Si O Si O O O Si O O Si O Si Si O O O O O Si O O Si Si Si Si Si O O O O O O Si Si O O O Si Si Si Si O O O O O O Si Si O O O O Hf O O Hf Hf O O Hf O O O O O Hf Hf O O Hf Hf O O Hf O O O O O Hf O O O Hf Hf Hf O O Hf O O O Hf O O O O O O O O Hf O Hf Hf Hf Hf O O O O O O O O Hf Hf Hf Hf O O O O O La O O O O La Nb O O Nb Nb O O Nb O Nb O O O O O O Nb O", "tags": "10011111001101001000000010101101100110010001010000011001001111001111100122122122222111111222112121112121222112121222112211221121211122121222111111111111111111111111111111", "positions_angstrom": [[5.701, 4.988, 9.99], [6.033, 1.217, 6.424], [3.886, 8.082, 8.74], [3.304, 4.459, 11.741], [3.47, 1.325, 18.518], [0.596, 6.113, 12.409], [10.179, 0.641, 9.63], [6.897, 3.916, 10.559], [4.447, 2.524, 8.151], [1.002, 2.716, 5.387], [3.939, 3.446, 12.808], [8.786, 1.77, 11.483], [8.086, 0.843, 8.11], [1.423, 7.915, 9.908], [3.244, 1.565, 8.68], [6.092, 9.52, 7.956], [1.748, 4.115, 11.416], [9.304, 9.105, 8.159], [6.905, 5.936, 6.153], [1.547, 9.244, 5.991], [5.449, 5.414, 8.403], [9.769, 4.477, 8.62], [0.288, 3.91, 7.52], [2.596, 6.413, 6.114], [9.097, 4.899, 18.981], [10.462, 9.365, 5.712], [7.916, 9.93, 10.312], [6.982, 0.121, 7.126], [2.057, 6.594, 14.684], [3.305, 6.01, 12.354], [2.14, 1.703, 6.002], [9.412, 4.215, 11.755], [1.96, 6.72, 13.105], [4.805, 9.402, 8.927], [7.857, 9.764, 6.058], [9.013, 3.252, 9.33], [2.287, 10.096, 10.776], [8.753, 5.523, 7.93], [1.642, 5.239, 5.516], [2.407, 1.063, 11.431], [5.622, 3.816, 6.252], [9.032, 7.354, 6.095], [8.516, 5.862, 6.366], [10.118, 0.796, 11.252], [4.952, 2.414, 6.6], [2.112, 1.413, 17.395], [9.152, 8.893, 6.524], [4.192, 6.049, 6.095], [2.104, 0.169, 5.45], [2.278, 7.878, 5.409], [9.487, 4.816, 5.505], [4.252, 4.423, 10.434], [10.37, 9.68, 11.648], [5.515, 5.344, 6.767], [2.284, 7.912, 8.491], [5.301, 9.444, 10.454], [2.138, 6.531, 7.669], [2.01, 1.713, 7.638], [8.894, 10.355, 9.077], [1.286, 8.914, 11.212], [0.328, 4.929, 11.342], [8.426, 3.277, 10.842], [3.814, 0.082, 8.518], [1.738, 9.137, 7.595], [0.087, 5.293, 9.776], [0.911, 1.544, 11.871], [5.89, 6.371, 10.832], [2.921, 1.973, 10.192], [6.613, 9.959, 11.262], [0.465, 4.179, 5.93], [3.65, 2.209, 5.653], [6.238, 0.926, 11.852], [7.358, 10.304, 24.577], [2.11, 3.293, 24.594], [7.588, 8.535, 20.582], [2.11, 10.298, 24.582], [4.553, 6.79, 24.643], [2.209, 8.54, 20.472], [5.982, 3.293, 23.103], [9.797, 3.297, 24.64], [7.357, 3.301, 24.57], [0.737, 10.299, 23.11], [9.799, 6.8, 24.634], [6.728, 6.236, 13.5], [5.321, 10.1, 17.266], [8.722, 10.19, 20.444], [1.025, 3.296, 21.054], [5.034, 3.443, 19.206], [7.676, 5.118, 20.458], [2.11, 6.8, 24.593], [4.553, 3.288, 24.638], [0.739, 3.3, 23.119], [2.404, 5.044, 20.526], [6.26, 3.323, 20.893], [10.122, 5.048, 22.825], [4.953, 10.149, 19.32], [2.146, 8.546, 22.631], [0.977, 10.395, 20.924], [6.233, 10.334, 20.971], [1.108, 4.804, 18.99], [7.394, 8.548, 22.626], [10.463, 6.564, 18.903], [10.121, 8.549, 22.819], [1.015, 6.685, 20.878], [2.149, 5.051, 22.638], [8.652, 8.548, 24.208], [3.402, 1.541, 24.216], [7.579, 1.553, 20.444], [7.124, 8.132, 15.609], [7.396, 5.056, 22.621], [2.404, 1.512, 20.581], [4.553, 10.291, 24.641], [8.775, 6.983, 20.289], [9.799, 10.298, 24.633], [8.649, 1.548, 24.204], [7.393, 1.549, 22.619], [4.739, 3.273, 17.071], [6.253, 6.759, 20.987], [10.121, 1.552, 22.82], [4.866, 1.542, 22.819], [3.511, 6.825, 20.727], [6.239, 5.104, 19.014], [4.871, 5.044, 22.828], [3.402, 8.54, 24.216], [1.465, 6.818, 17.446], [4.91, 6.839, 19.257], [8.649, 5.048, 24.208], [10.277, 10.489, 19.036], [5.984, 10.294, 23.108], [8.739, 3.298, 20.905], [1.079, 1.709, 19.048], [0.576, 8.574, 19.204], [2.146, 1.553, 22.631], [4.87, 8.542, 22.825], [9.194, 7.015, 17.376], [7.359, 6.8, 24.587], [1.175, 10.544, 17.366], [0.74, 6.799, 23.116], [5.988, 6.794, 23.113], [3.405, 5.042, 24.221], [10.18, 3.297, 19.493], [3.148, 0.96, 16.112], [3.568, 8.582, 18.914], [6.205, 8.498, 19.128], [3.504, 10.315, 20.752], [7.134, 5.356, 16.027], [2.068, 8.608, 16.252], [8.898, 9.78, 17.687], [10.369, 8.716, 15.402], [3.556, 3.22, 20.578], [5.184, 0.983, 14.646], [2.588, 4.919, 16.646], [5.001, 1.243, 16.624], [1.924, 8.254, 12.553], [4.709, 7.694, 14.156], [5.698, 7.249, 12.546], [5.76, 6.811, 15.552], [9.012, 1.708, 18.969], [3.469, 0.954, 12.608], [6.184, 3.849, 15.585], [6.76, 8.831, 12.416], [5.116, 1.884, 13.076], [4.724, 5.06, 15.209], [1.65, 2.881, 16.902], [5.999, 1.555, 19.012], [6.738, 2.156, 16.262], [6.341, 3.23, 13.792], [3.724, 5.1, 18.875], [8.864, 8.488, 16.387], [4.775, 6.997, 17.087]]}, "run_times": ["melt and quench of 2 cells with the learned potential PET-MAD, 64 runs (170 atoms): 2,543 to 5,488 s each on 4 vCPUs (AMD EPYC, Intel Xeon).", "r²SCAN relaxation, 128 runs (170 atoms): 110 to 845 s each on 16 vCPUs (AMD EPYC, Intel Xeon).", "HSE06 single point, 4 runs (170 atoms): 463 to 545 s each on 16 vCPUs (AMD EPYC)."]}